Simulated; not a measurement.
{"formula": "Sc3PtGe3", "space_group": "C2/m", "property": "relaxed structure and formation energy", "method": {"name": "r²SCAN", "program": "dft", "known_error": "On alloys and other crystals with few anions or none in our tests, it missed measured formation enthalpies by 0.05 eV per atom and volumes by 1.5% on average. Its competing phases and elements may have used any of our builds. Put on one zero, their energies agreed within 0.13 meV per atom in nine of ten, but about one magnetic run in fifty ended in another state."}, "notes": ["A learned potential took the relaxation's first steps, and DFT finished it. No distortion of lower symmetry was looked for, except any that an order of spins or orbitals brings, so the crystal may be unstable against one.", "The values with spin–orbit coupling rest on a further run, with no atom moved. All the others leave it out.", "The hull is built from a list of measured and predicted phases of these elements, in the same method. Most of those were relaxed by a learned potential and then loosely by DFT, which in a few left the potential's cell as it was.", "In our tests the cohesive energies of 22 transition metals missed by 0.4 eV per atom on average, and a compound carries its elements' errors in proportion.", "The states at the Fermi level are averaged over about 0.1 eV.", "A label such as Sc1 counts that element's sites, in the structure's order.", "The formation energy is relative to hcp Sc (ferromagnetic in r²SCAN, unlike the real metal; the moments lower that metal by about 40 meV per Sc atom), fcc Pt and diamond Ge."], "structure": {"cell": {"a": 10.073, "b": 4.1, "c": 13.253, "beta": 109.1}, "sites": [["Sc", "4i", 0.0245, 0, 0.3748], ["Sc", "4i", 0.1016, 0, 0.9249], ["Sc", "4i", 0.2343, 0, 0.2257], ["Pt", "4i", 0.2607, 0, 0.6142], ["Ge", "4i", 0.3701, 0, 0.4578], ["Ge", "4i", 0.3751, 0, 0.9254], ["Ge", "4i", 0.4841, 0, 0.773]], "relaxed_in": "r²SCAN", "before_relaxation": {"source": "a calculated one from the Alexandria database", "space_group": "C2/m", "cell": {"a": 10.126, "b": 4.123, "c": 13.278, "beta": 108.88}, "sites": [["Sc", "4i", 0.0236, 0, 0.3746], ["Sc", "4i", 0.1014, 0, 0.9247], ["Sc", "4i", 0.2329, 0, 0.2252], ["Pt", "4i", 0.2623, 0, 0.6147], ["Ge", "4i", 0.37, 0, 0.457], ["Ge", "4i", 0.3752, 0, 0.926], ["Ge", "4i", 0.4863, 0, 0.7734]]}}, "values": {"formation_energy_eV_per_atom": -0.984, "energy_above_hull_meV_per_atom": 20, "cohesive_energy_eV_per_atom": 5.18, "band_gap_eV": 0.0, "states_at_fermi_level_per_eV_per_atom": 0.42, "unenhanced_sommerfeld_coefficient_mJ_per_K2_per_mol_of_atoms": 0.98, "density_g_per_cm3": 7.04, "volume_Å3_per_atom": 18.47, "magnetic_order": "none", "formation_energy_with_spin_orbit_eV_per_atom": -0.979, "band_gap_with_spin_orbit_eV": 0.0, "states_at_fermi_level_with_spin_orbit_per_eV_per_atom": 0.42, "dimensions_of_bonding": 3, "is_polar": false, "nearest_neighbours_Å": {"Pt–Ge": 2.45, "Ge–Ge": 2.49, "Sc–Ge": 2.75}, "neighbours": {"Sc1": "7 Ge at 2.82 to 3.29 Å, 4 Pt (1 at 2.92, 2 at 2.95 and 1 at 3.28 Å) and 4 Sc (1 at 3.33, 1 at 3.51 and 2 at 3.59 Å)", "Sc2": "7 Ge at 2.75 to 3.07 Å and 6 Sc at 3.29 to 3.63 Å", "Sc3": "6 Ge (3 at 2.83, 1 at 2.93 and 2 at 3.01 Å), 2 Pt at 2.94 Å and 6 Sc at 3.32 to 3.62 Å", "Pt": "4 Ge (2 at 2.45, 1 at 2.53 and 1 at 2.65 Å) and 6 Sc at 2.92 to 3.28 Å", "Ge1": "3 Pt (2 at 2.45 and 1 at 2.65 Å), 1 Ge at 2.49 Å and 6 Sc at 2.93 to 3.29 Å", "Ge2": "2 Ge at 2.60 and 2.64 Å and 7 Sc at 2.75 to 3.07 Å", "Ge3": "1 Pt at 2.53 Å, 1 Ge at 2.60 Å and 7 Sc at 2.82 to 3.01 Å"}, "shortest_distances_of_other_pairs_Å": {"Pt–Pt": 3.6}, "lowest_mixture_of_other_formulas": [{"formula": "ScGe", "space_group": "Cmcm", "share_of_atoms": 0.571, "formation_energy_eV_per_atom": -0.895, "structure_is_from": "the Materials Project"}, {"formula": "ScPtGe", "space_group": "Pnma", "share_of_atoms": 0.429, "formation_energy_eV_per_atom": -1.149, "structure_is_from": "the Materials Project"}], "energy_above_that_mixture_meV_per_atom": 20}, "notes_on_the_results": {"notes": ["Another structure of this formula, one built by analogy with a form of Sc₃PtSi₃, in space group Pnma, lies 13 meV per atom above the crystal.", "The relaxed crystal is itself among the listed phases, one from Alexandria.", "No lower state came from starting with parallel spins."]}, "run_times": {"relaxation_and_ground_state": ["The learned potential PET-MAD, first guess at the structure, which DFT may not use (14 atoms): 12 s on 4 vCPUs (Intel Xeon).", "r²SCAN single point, 4 runs (14 atoms): from 26 s (144 k-points, light settings) to 45 s (400 k-points) on 4 vCPUs (Intel Xeon), summing to 2.2 min.", "r²SCAN single point (14 atoms, 144 k-points, spin-polarised, light settings): 11 s on 16 vCPUs (AMD EPYC).", "r²SCAN relaxation (14 atoms, 144 k-points, 7 steps): 23 s on 16 vCPUs (Intel Xeon).", "r²SCAN single point with band energies (14 atoms, 200 k-points, bands at 253 k-points): 50 s on 4 vCPUs (AMD EPYC).", "r²SCAN single point with density of states (14 atoms, 100 k-points, 800-point k-mesh for the density of states): 22 s on 16 vCPUs (AMD EPYC).", "r²SCAN+SOC single point with density of states (14 atoms, 100 k-points, 800-point k-mesh for the density of states): 63 s on 16 vCPUs (AMD EPYC).", "Together these used 45 vCPU-minutes."]}}